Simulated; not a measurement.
{"formula": "CrNiRu3", "space_group": "P2_1/m", "property": "magnetic ground state among collinear orders", "method": {"name": "r²SCAN", "program": "dft", "known_error": "On metals of V to Ni other than oxides and halides in our tests, it told rightly whether a magnet has a net moment or is an antiferromagnet in 82 of 96, made strong magnets' net moments 14% too large on average, and gave moments to 13 of 22 that have no magnetic order. Its competing phases and elements may have used any of our builds. Put on one zero, their energies agreed within 0.13 meV per atom in nine of ten, but about one magnetic run in fifty ended in another state."}, "notes": ["The moments are spins alone, and a site's is that within a sphere whose radius is about 0.4 of its atom's shortest bond.", "A label such as Ru1 counts that element's sites, in the structure's order.", "Moments that are too large can reverse the polarisation's sign, as they do in iron.", "r²SCAN puts the magnetic metals Cr, Fe and Co too low in energy beside many of their compounds, so one that has been made can seem unstable, most of all where that element is among its competing phases.", "In our tests r²SCAN made most magnetic metals' net moments too large, a few by over half. A weak moment can be several times too large, and even a large one may not be real."], "caution": "Some of these results are doubtful; see the notes after them.", "structure": {"cell": {"a": 4.618, "b": 4.194, "c": 6.986, "beta": 109.15}, "sites": [["Cr", "2e", 0.0614, 0.25, 0.302], ["Ni", "2e", 0.4685, 0.25, 0.0948], ["Ru", "2e", 0.2752, 0.25, 0.7101], ["Ru", "2e", 0.6677, 0.25, 0.493], ["Ru", "2e", 0.8562, 0.25, 0.8993]], "relaxed_in": "r²SCAN", "starting_structure": "a calculated one from the Alexandria database"}, "values": {"magnetic_order": "ferrimagnetic", "kind_of_order_is_decided_in_this_method": true, "net_moment_μB_per_formula_unit": 0.59, "magnetisation_T": 0.11, "site_moments_μB": {"Cr": 2.15, "Ni": -0.32, "Ru1": -0.41, "Ru2": -0.44, "Ru3": -0.53}, "spin_polarisation_at_fermi_level_percent": -3, "list_of_orders": [{"order": "parallel spins on Cr with Ni and Ru3 opposed", "energy_meV_per_magnetic_atom": 0}, {"order": "spins opposed in half of the Cr–Cr pairs at 3.66 Å, half at 4.58 Å and half at 4.59 Å", "energy_meV_per_magnetic_atom": 27}, {"order": "spins opposed in none of the Cr–Cr pairs at 3.66 Å, all at 4.58 Å and none at 4.59 Å", "energy_meV_per_magnetic_atom": 27}, {"order": "spins opposed in none of the Cr–Cr pairs at 3.66 Å, all at 4.58 Å and all at 4.59 Å", "energy_meV_per_magnetic_atom": 41}, {"order": "spins opposed in all of the Cr–Cr pairs at 3.66 Å, all at 4.58 Å and none at 4.59 Å", "energy_meV_per_magnetic_atom": 50}]}, "ground_state": {"method": "r²SCAN", "program": "dft", "energy_above_hull_meV_per_atom": 72}, "notes_on_the_results": {"notes": ["By their coarse meshes of k-points, the list's energies can be several meV off.", "The polarisation is averaged over about 0.1 eV, and is negative since it favours the minority spin.", "This is the lowest state found from 15 collinear starts. The list's distances and energies, per Cr, are from rougher runs with fewer k-points, on the structure relaxed from parallel spins. With the two compared states relaxed and with the full k-points, the best other state whose large spins aren't parallel lies 19.3 meV per Cr higher. The list leaves out further states, from +46 up."]}}